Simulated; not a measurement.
{"formula": "C8H8Cl2O4S", "space_group": "P-1", "property": "Bader charges", "method": {"name": "r²SCAN+rVV10, with Bader's analysis of the density", "program": "our DFT code", "known_error": "In our tests on over 100 crystals, our DFT code's and VASP's mean charges of an element differed by 0.01 e in the median, and by about 0.3 e at most, in perchlorates, where our DFT code's match a calculation with all the electrons."}, "notes": ["Sites are numbered by element in the order of the structure's list, and are given only where an element's atoms differ by 0.05 e or more.", "A Bader charge is not an oxidation state: in a salt it's usually smaller, and in an alloy it also counts how the atoms share the space.", "Our own script averages the atoms' charges, and gives any maximum of the density on a bond between two like atoms of a non-metal or metalloid to those atoms.", "The remaining notes are on the crystal's structure and ground state.", "In a crystal of molecules, the gap in r²SCAN+rVV10 was typically 35 to 45% narrower than by G₀W₀ in our tests."], "structure": {"cell": {"a": 7.386, "b": 7.548, "c": 9.466, "alpha": 84.02, "beta": 85.15, "gamma": 73.16}, "sites": [["C", "2i", 0.0345, 0.3018, 0.1442], ["C", "2i", 0.0411, 0.1411, 0.2548], ["C", "2i", 0.1053, 0.7931, 0.2268], ["C", "2i", 0.1541, 0.8972, 0.7271], ["C", "2i", 0.1882, 0.9616, 0.2184], ["C", "2i", 0.2778, 0.6716, 0.3077], ["C", "2i", 0.3165, 0.8554, 0.3369], ["C", "2i", 0.4123, 0.8976, 0.8558], ["H", "2i", 0.0679, 0.1838, 0.3565], ["H", "2i", 0.0825, 0.745, 0.1275], ["H", "2i", 0.0991, 0.4441, 0.8997], ["H", "2i", 0.2512, 0.8138, 0.6494], ["H", "2i", 0.2678, 0.9785, 0.1179], ["H", "2i", 0.3941, 0.0472, 0.8517], ["H", "2i", 0.4812, 0.8271, 0.9515], ["H", "2i", 0.4992, 0.842, 0.7621], ["O", "2i", 0.0833, 0.5425, 0.8175], ["O", "2i", 0.1288, 0.286, 0.0305], ["O", "2i", 0.2318, 0.8637, 0.8609], ["O", "2i", 0.3958, 0.8979, 0.4265], ["S", "2i", 0.1056, 0.1412, 0.6559], ["Cl", "2i", 0.2485, 0.5122, 0.4502], ["Cl", "2i", 0.4629, 0.5621, 0.1828]], "relaxed_in": "r²SCAN+rVV10", "starting_structure": "a measured one from the Crystallography Open Database"}, "values": {"mean_charges_e": {"C": 0.49, "H": 0.15, "O": -1.19, "S": 0.04, "Cl": -0.2}, "charges_of_unlike_sites_e": {"C1": 1.69, "C2": 0.03, "C3": -0.08, "C4": 0.49, "C5": -0.02, "C6": 0.23, "C7": 1.15, "C8": 0.45, "H1": 0.1, "H2": 0.11, "H3": 0.66, "H4": 0.1, "H5": 0.11, "H6": 0.04, "H7": 0.05, "H8": 0.04, "O1": -1.22, "O2": -1.25, "O3": -1.12, "O4": -1.17}, "mean_basin_volumes_Å3": {"C": 7.0, "H": 5.3, "O": 16.6, "S": 25.2, "Cl": 30.2}}, "ground_state": {"method": "r²SCAN+rVV10", "program": "our DFT code", "energy_above_hull_meV_per_atom": 295, "magnetic_order": "none"}, "notes_on_the_results": {"notes": ["The remaining notes are on the crystal's structure and ground state.", "Its volume ends 9% smaller than in the measured structure from which it began. The calculation leaves out thermal and zero-point expansion."]}, "run_times": {"this_property": ["Our DFT code, r²SCAN+rVV10 single point with Bader charges (46 atoms, 80 k-points): 31 s on 16 vCPUs (Intel Xeon)."]}}